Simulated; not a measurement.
{"subject": "Segregation of C as an interstitial to the (101)[010] symmetric tilt boundary of CuAl2 (θ phase)", "series": ["Guests as interstitials at the (101)[010] symmetric tilt boundary of CuAl2 (θ phase), in which the guest changes", "C as an interstitial at the grain boundaries of CuAl2 (θ phase), in which the boundary changes"], "method": "Plane-wave PAW r²SCAN, at a cutoff of 450 eV, with no spin–orbit coupling, zero-point energy or entropy. The periodic cell has 168 sites and one guest for every 0.92 nm² of the boundary, 9.8 Å from its images. Its size is fixed, and its second boundary, whose atoms are held, is 13.3 Å away. The learned potential PET-MAD proposed forms at the boundary from 66 starts. r²SCAN relaxed 6 of those forms, mostly the likeliest to be lowest. The perfect crystal, in a cell of 96 sites, was searched likewise. Throughout, the perfect crystal included, the guest is an added atom. It may prefer another sort of site, which isn't compared here. A guest beside a vacancy wasn't tried, and a large one may lie lower there. Relaxations ran to 0.015 eV/Å, looser than the program's default, on 4 k-points with a Gaussian smearing of 0.25 eV. Each energy is a single point on 23 k-points, at a smearing of 0.15 eV, with a search for lower electronic states, extrapolated to no smearing. In those the program solves a few k-points and interpolates to the rest, which isn't its default, and the search's trials take a coarser mesh. The other cells' meshes are about as dense. The other methods are such single points on r²SCAN's lowest structures, scaled to their own volume of CuAl2: PBEsol (390 eV, lengths × 1.0011) and RPBE (390 eV, lengths × 1.0199). Neighbours are an element's atoms up to 1.25 times as far as its nearest. A Bader charge is left out where the program warned that the basins are ill-defined. A segregation energy is a form's energy less that of the guest's lowest form in the perfect crystal, so a negative one means that the boundary binds it. Whether the guest would dissolve or precipitate isn't tested.", "known_errors": "In our tests on 6 cases in conducting compounds, twice the area moved the lowest segregation energy by 0.03 eV on average (3% of the mean size, and at most 0.05 eV), and the change in the work of separation by 0.02 eV on average (2% of the mean size, and at most 0.03 eV). Harder searches on other potentials found a form over 0.05 eV lower, in the bulk or at the boundary, in 1 of 20 random cases, and on the faces in 1 of 20. The wider cells were of NiAl, RuAl and TiN, the searches were in those, ZrN and TaN, and neither had a silicide or an antisite. An added guest in a conducting compound has many forms. ", "lab_check": "Too few measurements could be compared to pass or fail our segregation energies in conducting compounds. Against the only one, a loosely measured free energy in NiAl, r²SCAN bound the guest too strongly, by 438% of the measured size.", "clean_boundary": {"method": "r²SCAN", "crystal": "θ phase", "disorientation_deg": 77.37, "energy_J_m2": 0.232, "excess_volume_A": 0.16, "work_of_separation_J_m2": 2.21, "roomiest_hole_radius_A": 1.97, "roomiest_hole_radius_in_the_bulk_A": 1.85, "repeat_in_coincidence_cells": 1, "found_by": "A search of 2,770 trials on interatomic potentials, ranked by the learned PET-MAD, varied the grains' slide, the boundary's number of atoms and its repeat, at the crystal's composition. r²SCAN relaxed the lowest candidates, and this is the lowest of those that ended soundly, or the simplest that ties with it. Another form lies within 3% of its energy."}, "in_the_perfect_crystal": [{"form": "interstitial", "r²SCAN": {"nearest_site_of_the_clean_cell_A": 1.79, "guest_to_neighbours_A": {"Al": [1.95, 1.95, 1.96, 1.96]}, "guest_Voronoi_volume_A3": 10.8, "largest_move_of_the_host_A": 0.16, "guest_Bader_charge_e": -2.75}}], "at_the_boundary": [{"form": "interstitial, on the plane", "such_places_per_nm2": 4.34, "r²SCAN": {"nearest_site_of_the_clean_cell_A": 1.65, "guest_to_neighbours_A": {"Al": [1.94, 1.99, 1.99, 2.01, 2.03]}, "guest_Voronoi_volume_A3": 10.0, "largest_move_of_the_host_A": 0.6, "guest_Bader_charge_e": -3.15}}, {"form": "interstitial, 1.4 Å from the plane", "such_places_per_nm2": 8.67, "r²SCAN": {"nearest_site_of_the_clean_cell_A": 1.62, "guest_to_neighbours_A": {"Al": [1.97, 2.04, 2.07, 2.15, 2.18], "Cu": [2.31]}, "guest_Voronoi_volume_A3": 10.0, "largest_move_of_the_host_A": 0.36, "guest_Bader_charge_e": -2.99, "segregation_energy_eV": 0.02}}, {"form": "interstitial, 1.7 Å from the plane", "such_places_per_nm2": 8.67, "r²SCAN": {"nearest_site_of_the_clean_cell_A": 1.84, "guest_to_neighbours_A": {"Al": [2.01, 2.05, 2.06, 2.1, 2.18], "Cu": [2.43, 2.82]}, "guest_Voronoi_volume_A3": 9.8, "largest_move_of_the_host_A": 0.41, "segregation_energy_eV": 0.1}}, {"form": "interstitial, on the plane", "such_places_per_nm2": 4.34, "r²SCAN": {"nearest_site_of_the_clean_cell_A": 1.41, "guest_to_neighbours_A": {"Al": [1.9, 2.0, 2.03, 2.03], "Cu": [2.34]}, "guest_Voronoi_volume_A3": 10.8, "largest_move_of_the_host_A": 0.54, "segregation_energy_eV": 0.28}}, {"form": "interstitial, 2.8 Å from the plane", "such_places_per_nm2": 8.67, "r²SCAN": {"nearest_site_of_the_clean_cell_A": 1.58, "guest_to_neighbours_A": {"Al": [1.94, 1.99, 2.01, 2.04], "Cu": [2.19, 2.7]}, "guest_Voronoi_volume_A3": 10.2, "largest_move_of_the_host_A": 0.38, "guest_Bader_charge_e": -2.72, "segregation_energy_eV": 0.29}}], "cohesion": {"method": "The cell is parted at the weakest cut that was found for the clean boundary (others may be as weak) by 13 Å of vacuum, with a dipole correction, and relaxed. The change in the work of separation is the guest's energy on the faces less that in its lowest form at the boundary (Rice and Wang's measure), so a positive one strengthens it and a negative one embrittles it. This is ideal brittle parting, with no plasticity, and it matters only as far as the guest gathers there. r²SCAN relaxed 3 of the potential's forms on the faces.", "lab_check": "Too few measurements could be compared to pass or fail our changes to cohesion in conducting compounds. r²SCAN had the right sign for 0 of 2 guests that mechanical tests find to strengthen NiAl's boundaries, or for 2 of 2 with the guest left where the cut finds it. No other compound was checked.", "with_the_guest_in_its_lowest_form_on_or_just_under_either_face": {"form": "added, in the outermost plane of a face that ends in Al and Cu", "r²SCAN": {"guest_to_neighbours_A": {"Al": [2.0, 2.01, 2.01, 2.05], "Cu": [2.26]}, "largest_move_of_the_host_A": 0.96, "guest_Bader_charge_e": -2.81, "change_in_work_function_eV": -0.1, "segregation_energy_eV": -0.11}, "change_in_work_of_separation_eV_per_guest": {"r²SCAN": 0.53, "PBEsol": 0.4, "RPBE": 0.49}, "at_this_coverage": {"r²SCAN": {"J_m2": 0.09, "percent_of_the_clean_work": 4.2}}, "agreement": "The methods agree on the sign. In r²SCAN, PBEsol and RPBE it raises the work of separation of the boundary. They span 0.13 eV, or 25% of the largest."}, "with_the_guest_left_where_that_cut_finds_it": "the same form"}, "structure": {"about": "The lowest form at the boundary, relaxed in r²SCAN, in Å, from the guest outwards. The boundary is normal to z.", "cell": [[9.002, -3.842, 0.0], [6.001, 7.685, 0.0], [0.0, 0.0, 26.559]], "atoms": "C 0.00 0.00 0.00; Al -1.50 -1.24 0.01; Al 0.89 0.60 1.67; Al 0.89 0.60 -1.67; Al -1.04 1.71 0.00; Al 1.36 -1.50 0.00; Cu 2.89 0.59 0.00; Cu -3.29 0.55 0.00; Al 1.82 2.86 0.01; Cu -0.21 -3.39 0.00; Cu -0.19 2.86 1.99; Cu -0.19 2.86 -1.99; Al -2.32 1.32 2.36; Al -2.32 1.32 -2.36; Cu 2.83 -1.04 1.93; Cu 2.83 -1.04 -1.93; Al 0.78 -2.62 2.36; Al 0.78 -2.62 -2.37; Al -1.13 -1.09 3.50; Al -1.13 -1.08 -3.51; Cu -3.17 -1.02 -1.96; Cu -3.17 -1.02 1.96; Cu -0.21 1.28 3.82; Cu -0.21 1.28 -3.82; Cu -0.24 4.30 0.00; Al -2.23 -3.42 -1.60; Al -2.24 -3.43 1.60; Al 1.85 -0.23 4.18; Al 1.85 -0.23 -4.18; Al 3.72 1.30 2.36; Al 3.72 1.30 -2.37; Al -4.28 -1.89 0.00; Al 4.70 -1.08 0.01; Al 1.84 2.81 3.51; Al 1.84 2.80 -3.52; Al -2.26 4.23 1.60; Al -2.26 4.23 -1.60; Al 1.76 -4.95 0.01; Al 4.94 1.85 0.00; Cu -0.14 -4.89 1.98; Cu -0.14 -4.89 -1.98; Cu 2.84 -2.56 3.82; Cu 2.84 -2.56 -3.83; Al -5.30 0.42 1.57; Al -5.30 0.42 -1.56; Cu -3.19 -2.56 3.83; Cu -3.19 -2.56 -3.83; Al -1.15 3.64 4.21; Al -1.15 3.64 -4.21; Cu -0.19 -0.21 5.70; Cu -0.19 -0.21 -5.71; Al -4.14 -0.21 -4.18; Al -4.14 -0.21 4.18; Al -1.15 -4.05 4.18; Al -1.15 -4.05 -4.19; Al -2.23 1.29 5.37; Al -2.23 1.29 -5.38; Al 0.78 -2.56 5.37; Al 0.78 -2.56 -5.37; Al 4.83 -1.03 3.51; Al 4.83 -1.03 -3.51; Al 1.85 -4.90 3.53; Al 1.85 -4.90 -3.54; Al -5.29 -2.55 2.39; Al -5.29 -2.55 -2.39; Al 0.76 2.13 6.04; Al 0.76 2.13 -6.05; Al -2.23 -1.71 6.04; Al -2.23 -1.71 -6.05; Al 3.76 1.29 -5.37; Al 3.76 1.29 5.37; Cu 5.81 1.29 3.84; Cu 5.81 1.29 -3.85; Cu 2.81 3.63 5.71; Al 3.77 -1.71 -6.05; Al 3.77 -1.71 6.05; Cu 2.81 3.63 -5.72; Al 1.85 -0.21 7.24; Al 1.85 -0.21 -7.24; Cu 2.82 -4.05 5.71; Cu 2.82 -4.05 -5.72; Cu -0.19 -1.71 7.58; Cu -0.19 -1.71 -7.59; Al -5.22 -2.55 5.39; Al -5.23 -2.55 -5.39; Al -1.15 0.63 7.91; Al -1.15 0.63 -7.92; Cu 5.80 -0.21 5.71; Cu 5.80 -0.20 -5.72; Al -1.15 3.63 7.24; Al -1.15 3.63 -7.25; Al -4.14 -0.21 7.24; Al -4.14 -0.21 -7.24; Cu 2.80 2.13 7.58; Cu 2.80 2.13 -7.59; Al -1.15 -4.05 7.24; Al -1.15 -4.05 -7.25; Cu -3.19 2.13 7.58; Cu -3.20 2.13 -7.59; Al 1.85 -3.20 7.92; Al 1.85 -3.21 -7.92; Al 4.85 0.64 7.92; Al 4.85 0.64 -7.92; Al 6.77 2.13 6.05; Al 6.76 2.14 -6.06; Al 0.76 2.13 9.10; Al 0.76 2.13 -9.11; Al -4.15 -3.21 7.92; Al -4.15 -3.21 -7.93; Al -2.24 -1.71 9.10; Al -2.24 -1.71 -9.11; Al 0.77 -0.87 9.78; Al 0.77 -0.87 -9.78; Cu 2.80 0.63 9.46; Cu 2.80 0.63 -9.47; Cu -6.19 -1.71 7.58; Cu -6.19 -1.71 -7.59; Cu -0.20 -3.21 9.47; Al 3.76 -1.71 -9.11; Al 3.77 -1.71 9.11; Cu -0.20 -3.21 -9.47; Cu -3.20 0.63 9.46; Cu -3.20 0.64 -9.47; Al -2.23 2.97 9.78; Al -2.23 2.97 -9.78; Cu -0.20 4.48 9.47; Cu -0.20 4.48 -9.48; Al 3.77 2.97 9.78; Al 3.77 2.97 -9.78; Al -1.10 0.63 10.91; Al -1.10 0.64 -10.92; Al -5.23 -0.87 9.77; Al -5.23 -0.87 -9.78; Al 1.90 -3.21 10.91; Al 1.90 -3.21 -10.92; Al 6.76 2.13 9.10; Al 6.76 2.13 -9.11; Cu 2.77 -0.90 11.32; Cu 2.77 -0.90 -11.33; Cu -0.23 2.94 11.32; Cu -0.23 2.94 -11.33; Cu -3.23 -0.90 11.32; Cu -3.23 -0.90 -11.33; Al 1.87 1.50 11.71; Al 1.87 1.50 -11.72; Al 4.90 0.63 10.91; Al 4.90 0.64 -10.92; Al -1.13 -2.34 11.71; Al -1.13 -2.34 -11.72; Al -4.10 -3.21 10.91; Al -4.10 -3.21 -10.92; Cu -0.23 -4.74 11.32; Cu -0.23 -4.74 -11.33; Al -4.13 1.50 11.71; Al -4.13 1.50 -11.72; Al -1.13 5.34 11.71; Al -1.13 5.34 -11.72; Al 0.88 -0.85 13.28; Cu -0.16 1.40 13.28; Al -2.19 0.02 13.28; Al -2.12 2.99 13.28; Cu 2.84 -2.44 13.28; Al 3.81 0.02 13.28; Al 0.81 -3.83 13.28; Al 0.81 3.86 13.28; Cu -3.16 -2.44 13.28; Al 3.88 2.99 13.28; Al -5.12 -0.85 13.28; Cu 5.84 1.40 13.28"}, "run_times": ["relaxations with the learned potential PET-MAD, which propose the guest's sites, 3 runs (96 to 168 atoms): 194 to 257 s each on 16 vCPUs (AMD EPYC, Intel Xeon).", "r²SCAN relaxation, 20 runs (96 to 169 atoms): 84 to 616 s each on 8 vCPUs (AMD EPYC).", "r²SCAN single point, with a search for lower electronic states, in the DFT code, 2 runs (96 to 97 atoms): 355 to 375 s each on 8 vCPUs (AMD EPYC).", "PBEsol stresses of the perfect crystal, for its lattice, in the DFT code (6 atoms): 51 s on 16 vCPUs (AMD EPYC).", "PBEsol single point, with a search for lower electronic states, in the DFT code, 2 runs (96 to 97 atoms): 161 to 174 s each on 8 vCPUs (AMD EPYC).", "RPBE stresses of the perfect crystal, for its lattice, in the DFT code (6 atoms): 49 s on 16 vCPUs (AMD EPYC).", "RPBE single point, with a search for lower electronic states, in the DFT code, 2 runs (96 to 97 atoms): 190 to 208 s each on 8 vCPUs (AMD EPYC).", "r²SCAN single point, with a search for lower electronic states, in the DFT code, 6 runs (168 to 169 atoms): 26 to 41 s each on one H200.", "r²SCAN single point, with a search for lower electronic states, in the DFT code, 3 runs (169 atoms): 37 to 46 s each on one H100.", "PBEsol single point, with a search for lower electronic states, in the DFT code, 2 runs (168 to 169 atoms): 18 to 21 s each on one H100.", "RPBE single point, with a search for lower electronic states, in the DFT code, 3 runs (168 to 169 atoms): 17 to 30 s each on one H200.", "RPBE single point, with a search for lower electronic states, in the DFT code (168 atoms): 20 s on one H100.", "PBEsol single point, with a search for lower electronic states, in the DFT code, 2 runs (168 to 169 atoms): 23 to 25 s each on one H200."]}